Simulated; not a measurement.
{"formula": "Rb2GeP2", "space_group": "Ibam", "property": "relaxed structure and formation energy", "method": {"name": "r²SCAN+rVV10", "program": "dft"}, "notes": ["A learned potential took the relaxation's first steps, and DFT finished it. No distortion of lower symmetry was looked for, except any that an order of spins or orbitals brings, so the crystal may be unstable against one.", "The hull is built from a list of measured and predicted phases of these elements, in the same method. Most of those were relaxed by a learned potential and then loosely by DFT, which in a few left the potential's cell as it was.", "The formation energy is relative to bcc Rb, diamond Ge and black P (measured enthalpies usually start from red P or else from white P, which lies higher).", "Our list of phases has no other structure of this formula, so none was compared.", "The gap in r²SCAN+rVV10 is typically 20 to 30% too narrow, by our tests."], "structure": {"cell": {"a": 7.103, "b": 13.519, "c": 6.334}, "sites": [["Rb", "8j", 0.1613, 0.3538, 0], ["Ge", "4a", 0, 0, 0.25], ["P", "8j", 0.1645, 0.0957, 0]], "relaxed_in": "r²SCAN+rVV10", "before_relaxation": {"source": "a calculated one, made by putting other elements into a structure from the Materials Project or the Crystallography Open Database and relaxing it with the learned potential PET-OMat", "space_group": "Ibam", "cell": {"a": 7.215, "b": 13.735, "c": 6.435}, "sites": [["Rb", "8j", 0.1641, 0.3543, 0], ["Ge", "4a", 0, 0, 0.25], ["P", "8j", 0.163, 0.0953, 0]]}}, "values": {"formation_energy_eV_per_atom": -0.492, "energy_above_hull_meV_per_atom": 0, "cohesive_energy_eV_per_atom": 3.06, "band_gap_eV": 1.38, "gap_is_direct": false, "least_direct_gap_eV": 1.74, "density_g_per_cm3": 3.34, "volume_Å3_per_atom": 30.41, "magnetic_order": "none", "dimensions_of_bonding": 3, "is_polar": false, "nearest_neighbours_Å": {"Ge–P": 2.36, "Rb–P": 3.47}, "neighbours": {"Rb": "6 P at 3.47 to 3.64 Å and 2 Ge at 3.49 Å", "Ge": "4 P at 2.36 Å [GeP₄ tetrahedron, angles 95 to 121°]", "P": "2 Ge at 2.36 Å (85° apart) and 6 Rb at 3.47 to 3.64 Å"}, "shortest_distances_of_other_pairs_Å": {"Ge–Ge": 3.17, "Rb–Rb": 3.91}, "lowest_mixture_of_other_formulas": [{"formula": "Rb2P3", "space_group": "Fmmm", "share_of_atoms": 0.556, "formation_energy_eV_per_atom": -0.567, "structure_is_from": "the Materials Project"}, {"formula": "RbGe", "space_group": "P-43n", "share_of_atoms": 0.267, "formation_energy_eV_per_atom": -0.284, "structure_is_from": "the Materials Project"}, {"formula": "Rb2Ge3P3", "space_group": "C2/m", "share_of_atoms": 0.178, "formation_energy_eV_per_atom": -0.376, "structure_is_by_analogy": true}], "energy_above_that_mixture_meV_per_atom": -35}, "notes_on_the_results": {"notes": ["Through its 4 P, Ge shares edges with 2 Ge. That count leaves out Rb.", "The relaxed crystal is itself among the listed phases, one from Alexandria.", "No moments survive from a start with parallel spins.", "The band gap is indirect, from the zone-boundary point k = (0, 1, 0) to a point near k = (0, 0, 0.56). The least direct gap lies at a point near k = (0, 0, 0.58). Here k is in the reciprocal axes of the conventional cell."], "on_the_method": {"known_error": "On compounds with a large volume per atom in our tests, it missed measured formation enthalpies by 0.06 eV per atom and volumes by 1.7% on average. Its competing phases and elements may have used any of our builds. Put on one zero, their energies agreed within 0.13 meV per atom in nine of ten, but about one magnetic run in fifty ended in another state."}}, "run_times": {"relaxation_and_ground_state": ["The learned potential PET-MAD, first guess at the structure, which DFT may not use (10 atoms): 10 s on 4 vCPUs (Intel Xeon).", "r²SCAN+rVV10 single point, 2 runs (10 atoms): 9 s (32 k-points, spin-polarised) and 12 s (128 k-points) on 4 vCPUs.", "r²SCAN+rVV10 relaxation (10 atoms, 32 k-points, 5 steps): 11 s on 4 vCPUs (AMD EPYC).", "r²SCAN+rVV10 single point with band energies (10 atoms, 32 k-points, bands at 60 k-points): 12 s on 16 vCPUs (Intel Xeon).", "r²SCAN+rVV10 single point with band energies (10 atoms, 32 k-points, bands at 22 k-points): 11 s on 4 vCPUs (Intel Xeon).", "Together these used 6.7 vCPU-minutes."]}}